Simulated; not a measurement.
{"formula": "NaPdH2", "space_group": "P4/mmm", "property": "orbital make-up of the electronic states", "method": {"name": "r²SCAN, with Löwdin's projections of the states", "program": "our DFT code", "known_error": "In our tests on 61 crystals, our DFT code and VASP agreed within 0.05 eV on a centre and 1 point on a share nine times in ten, but another choice of orbitals often changes a share by 10 to 60% of itself, and typically moves a centre by 0.1 eV, or by 0.3 for an early metal's d and 0.7 for a metal's p."}, "notes": ["Our DFT code projects the states on free atoms' orbitals, made orthogonal by Löwdin's method, and our own script averages over energy, so counts and shares are approximate.", "A shell's centre is the mean energy of the middle 80% of its filled states, over all its element's atoms, and its marks are the means around their 10% and 90% points. Its count includes its share of the bonds, so a formally empty shell has one too.", "Energies are from the Fermi level, and states are counted down to −12 eV. A shell may have gaps between its marks, so its centre is a mean and needn't be a level. Weight in a distant band can pull a mark far out, and the centre too.", "Densities of states are of both spins, and are converged to about 5%, except beside narrow peaks and in dips. Those at the Fermi level are averaged over about 0.1 eV, so beside a steep edge they take in its tail.", "The rest of the states lies in shells that aren't named, such as most elements' outer s, or in no orbital, as between the atoms. Most metals' empty p shells aren't projected on, so their neighbours' counts and shares take in part of that weight."], "values": {"filled_shells": {"Pd 4d": {"electrons_per_atom": 9.4, "centre_eV": -3.02, "lower_mark_eV": -5.4, "upper_mark_eV": -2.0}, "H 1s": {"electrons_per_atom": 1.3, "centre_eV": -5.54, "lower_mark_eV": -7.5, "upper_mark_eV": -2.0}}, "states_at_the_fermi_level_per_eV_per_atom": 0.13, "mean_states_per_eV_per_atom_in_ranges_from_the_fermi_level": {"−1.5 to 0 eV": 0.16, "−0.3 to 0 eV": 0.13, "0 to 0.3 eV": 0.13, "0 to 1.5 eV": 0.11}, "shares_at_the_fermi_level_percent": {"Pd 4d": 38, "H 1s": 31, "the rest": 31}, "states_at_the_fermi_level_per_eV_per_atom_of_its_element": {"Pd 4d": 0.19, "H 1s": 0.078}}, "structure": {"cell": {"a": 3.549, "c": 3.427}, "sites": [["Na", "1a", 0, 0, 0], ["Pd", "1d", 0.5, 0.5, 0.5], ["H", "2e", 0, 0.5, 0.5]], "relaxed_in": "r²SCAN", "starting_structure": "a calculated one, made by putting other elements into a structure from the Materials Project or the Crystallography Open Database and relaxing it with the learned potential PET-OMat"}, "ground_state": {"method": "r²SCAN", "program": "our DFT code", "energy_above_hull_meV_per_atom": 0, "magnetic_order": "none"}, "notes_on_the_results": {"notes": ["Within 1.5 eV of the Fermi level the density of states, per eV and atom and averaged over about 0.1 eV, is highest (0.26) at the lower end of that range. Within 1.5 eV of the Fermi level it is lowest (0.095) at +1.20 eV."]}, "run_times": {"this_property": ["Our DFT code, r²SCAN single point with density of states (4 atoms, 10×10×10 k-mesh, 19×19×19 k-mesh for the density of states): 7 s on 4 vCPUs (AMD EPYC)."]}}